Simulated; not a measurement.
{"formula": "ScZrAg2", "space_group": "P4mm", "property": "plasma frequency and Fermi velocity", "method": {"name": "r²SCAN", "program": "The DFT code and BoltzTraP2 26.3.1", "known_error": "In our tests on 28 metals, its plasma frequencies missed the measured ones by 13% in the median and were mostly too high, most of all in the magnets Fe and FeSn, at 1.7 and 2.6 times the measured."}, "notes": ["BoltzTraP2 interpolated the bands from 243 irreducible k-points. The sums over the Fermi surface are at 300 K, without spin–orbit coupling. The plasma frequency is Drude's, unscreened. All electrons are taken to have one mean free path λ, which isn't calculated. Correlations that make electrons heavier are left out."], "values": {"plasma_frequency_eV": 3.54, "rms_fermi_velocity_1e5_m_per_s": 3.36, "resistivity_times_mean_free_path_1e-16_ohm_m2": 14.8, "lowest_plasma_frequency_eV": 3.37, "highest_plasma_frequency_eV": 3.85, "resistivity_times_mean_free_path_along_best_axis_1e-16_ohm_m2": 13.1, "resistivity_times_mean_free_path_along_worst_axis_1e-16_ohm_m2": 15.9}, "structure": {"cell": {"a": 3.473, "c": 6.624}, "sites": [["Sc", "1a", 0, 0, 0], ["Zr", "1b", 0.5, 0.5, 0.2914], ["Ag", "1a", 0, 0, 0.5358], ["Ag", "1b", 0.5, 0.5, 0.7643]], "relaxed_in": "r²SCAN", "starting_structure": "a calculated one from the Alexandria database"}, "ground_state": {"method": "r²SCAN", "program": "dft", "energy_above_hull_meV_per_atom": 77, "magnetic_order": "none"}, "notes_on_the_results": {"notes": ["The plasma frequency is 3.37 eV in the ab plane and 3.85 along c, with a root mean square of 3.54. On their own k-mesh, these sums have 0.85 states per eV and atom at the Fermi level.", "The resistivity times λ is 15.9 × 10⁻¹⁶ Ω m² in the ab plane and 13.1 along c, with a harmonic mean of 14.8."]}, "run_times": {"this_property": ["r²SCAN single point with band energies, 3 runs (4 atoms, 512 k-points): from 18 s (bands at 105 k-points) to 34 s (bands at 320 k-points) on 4 vCPUs (Intel Xeon), summing to 71 s.", "BoltzTraP2, band interpolation and Boltzmann transport, 2 runs (4 atoms, 3 bands): 4 s (105 irreducible k-points) and 4 s (243 irreducible k-points) on 4 vCPUs (Intel Xeon).", "Together these used 5.3 vCPU-minutes."]}}